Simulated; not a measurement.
{"formula": "SrSnS2F", "space_group": "P4/nmm", "property": "orbital make-up of the electronic states", "method": {"name": "r²SCAN, with Löwdin's projections of the states", "program": "our DFT code", "known_error": "In our tests on 61 crystals, our DFT code and VASP agreed within 0.05 eV on a centre and 1 point on a share nine times in ten, but another choice of orbitals often changes a share by 10 to 60% of itself, and typically moves a centre by 0.1 eV, or by 0.3 for an early metal's d and 0.7 for a metal's p."}, "notes": ["Our DFT code projects the states on free atoms' orbitals, made orthogonal by Löwdin's method, and our own script averages over energy, so counts and shares are approximate.", "A shell's centre is the mean energy of the middle 80% of its filled states, over all its element's atoms, and its marks are the means around their 10% and 90% points. Its count includes its share of the bonds, so a formally empty shell has one too.", "What a shell has below the lowest energy that is counted, as in the 2s bands of N, O and F, is left out, so its count can be short.", "Energies are from the Fermi level, and states are counted down to −12 eV, or −17 for Sn 5s. A shell may have gaps between its marks, so its centre is a mean and needn't be a level. Weight in a distant band can pull a mark far out, and the centre too.", "Densities of states are of both spins, and are converged to about 5%, except beside narrow peaks and in dips. Those at the Fermi level are averaged over about 0.1 eV, so beside a steep edge they take in its tail.", "The rest of the states lies in shells that aren't named, such as most elements' outer s, or in no orbital, as between the atoms. Most metals' empty p shells aren't projected on, so their neighbours' counts and shares take in part of that weight.", "The empty d shell of Sr is projected on for the shares, and not for the counts.", "The d shell of Sr is wide enough to take in part of the neighbours' states, so its weight at the Fermi level can be too high.", "These states are calculated without spin–orbit coupling, which would split Sn 5p."], "structure": {"origin_choice": 2, "cell": {"a": 3.918, "c": 13.925}, "sites": [["Sr", "2c", 0.25, 0.25, 0.1066], ["Sn", "2c", 0.25, 0.25, 0.6264], ["S", "2c", 0.25, 0.25, 0.3997], ["S", "2c", 0.25, 0.25, 0.7994], ["F", "2a", 0.75, 0.25, 0]], "relaxed_in": "r²SCAN", "starting_structure": "a calculated one from the Alexandria database"}, "values": {"filled_shells": {"Sn 5s": {"electrons_per_atom": 1.5, "centre_eV": -6.65, "lower_mark_eV": -12.0, "upper_mark_eV": -0.9}, "Sn 5p": {"electrons_per_atom": 1.4, "centre_eV": -3.55, "lower_mark_eV": -5.3, "upper_mark_eV": -1.4}, "S 3p": {"electrons_per_atom": 4.8, "centre_eV": -2.52, "lower_mark_eV": -5.4, "upper_mark_eV": -1.0}, "F 2p": {"electrons_per_atom": 5.8, "centre_eV": -4.68, "lower_mark_eV": -5.3, "upper_mark_eV": -3.9}}, "states_at_the_fermi_level_per_eV_per_atom": 0.18, "mean_states_per_eV_per_atom_in_ranges_from_the_fermi_level": {"−1.5 to 0 eV": 0.36, "−0.3 to 0 eV": 0.18, "0 to 0.3 eV": 0.21, "0 to 1.5 eV": 0.13}, "shares_at_the_fermi_level_percent": {"S 3p": 50, "Sn 5s": 27, "Sn 5p": 16, "Sr 4d": 2, "the rest": 5}, "states_at_the_fermi_level_per_eV_per_atom_of_its_element": {"Sr 4d": 0.014, "Sn 5s": 0.24, "Sn 5p": 0.14, "S 3p": 0.22, "F 2p": 0.004}}, "ground_state": {"method": "r²SCAN", "program": "our DFT code", "energy_above_hull_meV_per_atom": 81, "magnetic_order": "none"}, "notes_on_the_results": {"notes": ["Within 1.5 eV of the Fermi level the density of states, per eV and atom and averaged over about 0.1 eV, is highest (0.69) at −1.20 eV. Within 1.5 eV of the Fermi level it is lowest (0.013) at the upper end of that range."]}, "run_times": {"this_property": ["Our DFT code, r²SCAN single point with density of states, 2 runs (10 atoms, 243 k-points, 1,445-point k-mesh for the density of states): 12 to 13 s each on 16 vCPUs (AMD EPYC).", "Of these, the runs added for the analysis of the shells (methods run: r²SCAN) used 3.5 vCPU-minutes.", "Of these, the runs added for the analysis of the Fermi level (methods run: r²SCAN) used 3.2 vCPU-minutes.", "A calculation may also rest on runs that weren't added for it."]}}